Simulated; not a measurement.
{"formula": "Na2Te4O9", "space_group": "P-1", "property": "Bader charges", "method": {"name": "r²SCAN, with Bader's analysis of the density", "program": "our DFT code", "known_error": "In our tests on over 100 crystals, our DFT code's and VASP's mean charges of an element differed by 0.01 e in the median, and by about 0.3 e at most, in perchlorates, where our DFT code's match a calculation with all the electrons."}, "notes": ["Sites are numbered by element in the order of the structure's list, and are given only where an element's atoms differ by 0.05 e or more.", "A Bader charge is not an oxidation state: in a salt it's usually smaller, and in an alloy it also counts how the atoms share the space.", "Our own script averages the atoms' charges, and gives any maximum of the density on a bond between two like atoms of a non-metal or metalloid to those atoms.", "The values leave out spin–orbit coupling.", "The remaining notes are on the crystal's structure and ground state.", "The gap in r²SCAN is typically 20 to 30% too narrow, by our tests."], "values": {"mean_charges_e": {"Na": 0.89, "Te": 2.38, "O": -1.25}, "charges_of_unlike_sites_e": {"Te1": 2.44, "Te2": 2.35, "Te3": 2.37, "Te4": 2.35, "O1": -1.22, "O2": -1.25, "O3": -1.24, "O4": -1.26, "O5": -1.27, "O6": -1.25, "O7": -1.27, "O8": -1.26, "O9": -1.27}, "mean_basin_volumes_Å3": {"Na": 8.9, "Te": 18.4, "O": 15.9}}, "structure": {"cell": {"a": 6.901, "b": 7.389, "c": 10.528, "alpha": 109.88, "beta": 90.44, "gamma": 110.11}, "sites": [["Na", "2i", 0.0194, 0.3221, 0.3641], ["Na", "2i", 0.477, 0.7187, 0.4877], ["Te", "2i", 0.0133, 0.7864, 0.9912], ["Te", "2i", 0.0276, 0.8276, 0.3317], ["Te", "2i", 0.4572, 0.1326, 0.7841], ["Te", "2i", 0.4788, 0.2946, 0.1955], ["O", "2i", 0.0342, 0.3386, 0.8589], ["O", "2i", 0.0366, 0.3743, 0.5963], ["O", "2i", 0.0598, 0.996, 0.8845], ["O", "2i", 0.2815, 0.3588, 0.0927], ["O", "2i", 0.2846, 0.1861, 0.6665], ["O", "2i", 0.3322, 1.0007, 0.1135], ["O", "2i", 0.3387, 0.8311, 0.3343], ["O", "2i", 0.3388, 0.842, 0.7001], ["O", "2i", 0.3638, 0.3593, 0.3534]], "relaxed_in": "r²SCAN", "starting_structure": "a calculated one from the Materials Project"}, "ground_state": {"method": "r²SCAN", "program": "our DFT code", "energy_above_hull_meV_per_atom": 0, "magnetic_order": "none"}, "run_times": {"this_property": ["Our DFT code, r²SCAN single point with Bader charges (30 atoms, 90 k-points): 29 s on 16 vCPUs (AMD EPYC)."]}}